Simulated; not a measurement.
{"formula": "W5Si3", "space_group": "I4/mcm", "property": "dilute substitutional solute", "of": {"solute": "Pt"}, "method": {"name": "r²SCAN supercell, relaxed in a fixed cell and corrected for its strain", "program": "dft", "known_error": "In pure non-magnetic metals, plain r²SCAN missed 22 measured heats of solution by 0.13 eV on average and up to 0.5, 32 changes of volume by 0.6 Å³ and up to 3.8, with transition metals' the worst, and 18 bindings with a vacancy by 0.07 eV and up to 0.2, and all three heats at saturation were 0.3 to 0.7 eV too high; no compound was checked."}, "notes": ["One atom of Pt took the place of one of Si or W in a supercell of 48 atoms that repeats every 9.6 Å, and the atoms were relaxed in the fixed cell. Each of four unlike sites was calculated.", "No site between the atoms was calculated. Each relaxation kept its starting symmetry, so a lower form with less would have been missed. Zero-point motion and the entropy of vibrations are left out.", "An element's sites are numbered in the order in which the structure lists them.", "The values leave out spin–orbit coupling."], "values": {"replaces": "Si", "site": ["Si", "4a", 0, 0, 0.25], "heat_of_solution_from_its_element_eV": -0.26, "chemical_potential_of_the_replaced_atom_for_that_heat_from_its_element_eV": -0.47, "heat_of_solution_at_saturation_eV": 0.66, "change_of_volume_Å3_per_solute_atom": 6.6}, "structure": {"cell": {"a": 9.618, "c": 4.941}, "sites": [["W", "4b", 0, 0.5, 0.25], ["W", "16k", 0.0755, 0.2236, 0], ["Si", "4a", 0, 0, 0.25], ["Si", "8h", 0.1678, 0.6678, 0]], "relaxed_in": "r²SCAN", "starting_structure": "a calculated one from the Materials Project"}, "ground_state": {"method": "r²SCAN", "program": "dft", "energy_above_hull_meV_per_atom": 20, "magnetic_order": "none"}, "notes_on_the_results": {"notes": ["Its heat of solution on Si1 is −0.26 eV, counted from fcc Pt (space group Fm-3m), so dissolving it gives off heat. That is for the growth of the host that favours the solute most, with a chemical potential, counted from the element at 0 K, of −0.47 eV for Si, in equilibrium with solid W₂Si from OQMD. It would be −0.20 eV on Si2, 0.40 eV on W2 and 0.95 eV on W1, in the growth that favours each. At saturation the heat on Si1 is 0.66 eV, with chemical potentials, counted from the elements at 0 K, of −0.92 eV for Pt and −0.47 eV for Si, in equilibrium with solid W₂Si from OQMD and solid Pt₂Si from the Materials Project. That heat depends on how stable solid W₂Si really is, for which only a predicted structure was used. The higher that is, the less dissolves. The host lies 20 meV per atom above its competing phases, which set the chemical potentials. Its own atoms' are on average that much higher, and one element's may be several times that, which would shift the heats.", "Relaxing moves the nearest atoms: 2 Si by 0.05 Å inwards on average; 8 W by 0.09 Å outwards on average. By the cell's stress and the host's bulk modulus, each atom of Pt would swell the crystal by 6.6 Å³, or 46% of a mean atom's volume. For the fixed cell's strain, 0.04 eV has been taken off its energy there. The Pt has next to no moment."]}, "run_times": {"this_property": ["Choice of a supercell: 3 s on 16 vCPUs (AMD EPYC).", "r²SCAN single point, 11 runs: from 28 s (48 atoms, 3×3×3 k-mesh, spin-polarised) to 2.2 min (48 atoms, 200 k-points) on 16 vCPUs (AMD EPYC), summing to 11 min.", "r²SCAN relaxation in a fixed cell, 8 runs (48 atoms, 3×3×3 k-mesh): from 21 s (5 steps) to 46 s (6 steps) on 16 vCPUs (AMD EPYC), summing to 4.0 min.", "Together these used 4.0 vCPU-hours.", "Its runs, timed or not, include those on the perfect crystal, but not any shared ones behind its elements' energies and its competing phases."]}}